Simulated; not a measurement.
{"formula": "Mg2Ag2Zn5Al", "space_group": "P4/mbm", "property": "orbital make-up of the electronic states", "method": {"name": "r²SCAN, with Löwdin's projections of the states", "program": "our DFT code", "known_error": "In our tests on 61 crystals, our DFT code and VASP agreed within 0.05 eV on a centre and 1 point on a share nine times in ten, but another choice of orbitals often changes a share by 10 to 60% of itself, and typically moves a centre by 0.1 eV, or by 0.3 for an early metal's d and 0.7 for a metal's p."}, "notes": ["Our DFT code projects the states on free atoms' orbitals, made orthogonal by Löwdin's method, and our own script averages over energy, so counts and shares are approximate.", "A shell's centre is the mean energy of the middle 80% of its filled states, over all its element's atoms, and its marks are the means around their 10% and 90% points. Its count includes its share of the bonds, so a formally empty shell has one too.", "In our tests against measurement (in arXiv:1505.05245 and arXiv:2007.11150), r²SCAN put the d states of Zn and Cd 1.6 to 3.2 eV too high.", "Energies are from the Fermi level, and states are counted down to −12 eV, or −17 for Zn 3d and Al 3p. A shell may have gaps between its marks, so its centre is a mean and needn't be a level. Weight in a distant band can pull a mark far out, and the centre too.", "Densities of states are of both spins, and are converged to about 5%, except beside narrow peaks and in dips. Those at the Fermi level are averaged over about 0.1 eV, so beside a steep edge they take in its tail."], "caution": "Some of these results are doubtful; see the notes after them.", "values": {"filled_shells": {"Ag 4d": {"electrons_per_atom": 9.8, "centre_eV": -5.92, "lower_mark_eV": -7.3, "upper_mark_eV": -5.1}, "Zn 3d": {"electrons_per_atom": 10.0, "centre_eV": -7.68, "lower_mark_eV": -8.2, "upper_mark_eV": -7.1}, "Al 3p": {"electrons_per_atom": 3.3, "centre_eV": -3.59, "lower_mark_eV": -7.6, "upper_mark_eV": -0.8}}, "states_at_the_fermi_level_per_eV_per_atom": 0.27, "mean_states_per_eV_per_atom_in_ranges_from_the_fermi_level": {"−1.5 to 0 eV": 0.31, "−0.3 to 0 eV": 0.27, "0 to 0.3 eV": 0.24, "0 to 1.5 eV": 0.27}, "shares_at_the_fermi_level_percent": {"Al 3p": 12, "Ag 4d": 2, "Zn 3d": 1, "the rest": 85}, "states_at_the_fermi_level_per_eV_per_atom_of_its_element": {"Ag 4d": 0.027, "Zn 3d": 0.006, "Al 3p": 0.31}}, "structure": {"cell": {"a": 9.002, "c": 4.151}, "sites": [["Mg", "4g", 0.1792, 0.6792, 0], ["Ag", "4g", 0.3824, 0.8824, 0], ["Zn", "2c", 0, 0.5, 0.5], ["Zn", "8j", 0.0652, 0.1965, 0.5], ["Al", "2a", 0, 0, 0]], "relaxed_in": "r²SCAN", "starting_structure": "a calculated one from the Alexandria database"}, "ground_state": {"method": "r²SCAN", "program": "our DFT code", "energy_above_hull_meV_per_atom": 111, "magnetic_order": "none"}, "notes_on_the_results": {"notes": ["Within 1.5 eV of the Fermi level the density of states, per eV and atom and averaged over about 0.1 eV, is highest (0.35) at −0.65 eV. Within 1.5 eV of the Fermi level it is lowest (0.24) at +0.25 eV.", "The rest of the states lies in shells that aren't named, such as most elements' outer s, or in no orbital, as between the atoms. At the Fermi level it is so large that the named shells are a poor description. Most metals' empty p shells aren't projected on, so their neighbours' counts and shares take in part of that weight."]}, "run_times": {"this_property": ["Our DFT code, r²SCAN single point with density of states (20 atoms, 144 k-points, 1,024-point k-mesh for the density of states): 82 s on 16 vCPUs (Intel Xeon)."]}}